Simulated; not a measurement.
{"series": "Knocking F, kicked with any ligands of its own, off Si(110), with one H on each top Si atom, along the normal, after a modification (added HF)", "what_changes": "the coverage, and with it the site", "about": "These values are gathered from the members' own records, and the series may have further members that aren't given here. A pair of members is compared in the methods that have both. The methods disagree on it if two put it in opposite orders, each by more than any stated margin, and it's otherwise too close to tell if one is within that margin. Signs are counted likewise. A percentage is null where the mean size is within the margin. Agreement between methods doesn't show that they're right.", "quantities": [{"quantity": "the least kick that takes it off, in eV", "methods_and_checks": ["Molecular dynamics in r²SCAN in VASP, on few k-points, with each threshold found to within 3%. Where surfaces are compared, each has one site, chosen for its few bonds to the host, and beside a foreign atom if any is. It needn't be the easiest site. A group's atoms all get the same velocity, and the threshold for a recoil of just one of them could be quite different. A sample was searched again in other functionals. Three thresholds in r²SCAN were checked against electron-beam damage. A threshold's largest part is the energy to free an atom, which was checked by 24 elements' cohesive energies, without zero-point or spin–orbit terms. In r²SCAN those are a mean of 0.36 eV (6%) off, and the differences between elements 0.51 eV (25%), of which 94% have the right sign. The three thresholds meet the marks that were set beforehand, but those differences miss theirs, of 20%, so a comparison between elemental solids is rough."], "members": [{"member": "1 in the cell, or 0.8 per nm²: F from atom 84, with 1 bond to Si", "r²SCAN": 7.06}, {"member": "2 in the cell, or 1.6 per nm²: F from atom 81, with 1 bond to Si", "note": "F₂(SiH) leaves. Its own record lists doubts.", "r²SCAN": 5.13}, {"member": "3 in the cell, or 2.4 per nm²: F from atom 89, with 1 bond to Si", "note": "F₃Si leaves. Its own record lists doubts.", "r²SCAN": 5.49}, {"member": "4 in the cell, or 3.2 per nm²: F from atom 72, with 1 bond to Si", "note": "F₃Si leaves. Its own record lists doubts.", "r²SCAN": 5.97}, {"member": "6 in the cell, or 4.8 per nm²: F from atom 52, with 1 bond to Si", "r²SCAN": 8.13}]}, {"quantity": "the frozen removal energy, in eV", "methods_and_checks": ["In VASP, on few k-points. The energy to take the kicked atoms far away with every atom frozen, theirs and the slab's, as single points on the r²SCAN structure. The slab and the free atoms are each neutral, and each the lowest that a few starting spins led to. The other methods start from r²SCAN's electronic states, and only rVV10 has long-range dispersion. Nothing relaxes, so it's more than a desorption energy. It can't be measured."], "members": [{"member": "1 in the cell, or 0.8 per nm²: F from atom 84, with 1 bond to Si", "r²SCAN": 6.07, "r²SCAN+rVV10": 6.11, "PBEsol": 6.42, "RPBE": 5.83, "HSE06": 5.96}, {"member": "2 in the cell, or 1.6 per nm²: F from atom 81, with 1 bond to Si", "note": "Its own record lists doubts.", "r²SCAN": 6.57, "r²SCAN+rVV10": 6.6, "PBEsol": 6.9, "RPBE": 6.3, "HSE06": 6.44}, {"member": "3 in the cell, or 2.4 per nm²: F from atom 89, with 1 bond to Si", "note": "Its own record lists doubts.", "r²SCAN": 6.71, "r²SCAN+rVV10": 6.75, "PBEsol": 7.01, "RPBE": 6.39, "HSE06": 6.58}, {"member": "4 in the cell, or 3.2 per nm²: F from atom 72, with 1 bond to Si", "note": "Its own record lists doubts.", "r²SCAN": 6.73, "r²SCAN+rVV10": 6.77, "PBEsol": 7.02, "RPBE": 6.4, "HSE06": 6.59}, {"member": "6 in the cell, or 4.8 per nm²: F from atom 52, with 1 bond to Si", "r²SCAN": 6.7, "r²SCAN+rVV10": 6.74, "PBEsol": 7.0, "RPBE": 6.37, "HSE06": 6.56}], "agreement": {"margin": 0.1, "all methods": {"on_each_member's_sign": {"agree": 5, "disagree": 0}, "on_each_pair's_order": {"agree": 4, "disagree": 0, "too_close_to_tell": 6}}, "r²SCAN+rVV10 against r²SCAN": {"on_each_member's_sign": {"agree": 5, "disagree": 0}, "on_each_pair's_order": {"agree": 7, "disagree": 0, "too_close_to_tell": 3}, "mean_difference": 0.038, "mean_absolute_difference_as_percent_of_the_mean_size": 0.6, "mean_absolute_difference_in_changes_between_members_as_percent_of_their_mean_size": 1.4}, "PBEsol against r²SCAN": {"on_each_member's_sign": {"agree": 5, "disagree": 0}, "on_each_pair's_order": {"agree": 6, "disagree": 0, "too_close_to_tell": 4}, "mean_difference": 0.314, "mean_absolute_difference_as_percent_of_the_mean_size": 4.8, "mean_absolute_difference_in_changes_between_members_as_percent_of_their_mean_size": 10.3}, "RPBE against r²SCAN": {"on_each_member's_sign": {"agree": 5, "disagree": 0}, "on_each_pair's_order": {"agree": 4, "disagree": 0, "too_close_to_tell": 6}, "mean_difference": -0.298, "mean_absolute_difference_as_percent_of_the_mean_size": 4.5, "mean_absolute_difference_in_changes_between_members_as_percent_of_their_mean_size": 16.4}, "HSE06 against r²SCAN": {"on_each_member's_sign": {"agree": 5, "disagree": 0}, "on_each_pair's_order": {"agree": 7, "disagree": 0, "too_close_to_tell": 3}, "mean_difference": -0.13, "mean_absolute_difference_as_percent_of_the_mean_size": 2.0, "mean_absolute_difference_in_changes_between_members_as_percent_of_their_mean_size": 4.8}}}]}